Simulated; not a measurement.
{"formula": "Cu2NiGeS4", "space_group": "C2", "property": "effective masses", "method": {"name": "r²SCAN without spin–orbit coupling or phonons, as the bare bands' conductivity masses, averaged over each edge's carriers at 300 K", "program": "The DFT code and BoltzTraP2 26.3.1", "known_error": "We have no test on magnets, whose masses depend strongly on the functional."}, "notes": ["A carrier's mass is the harmonic mean over directions.", "The distance to the next band is the least at one k-point, among the states within 0.1 eV of the edge.", "The moments are held in their order, which a real crystal may have lost at 300 K. Another order, even of nearly the same energy, can halve or double a heavy mass.", "The remaining notes are on the crystal's structure and ground state.", "r²SCAN can choose the wrong magnetic order, or give one to a crystal that really has none."], "caution": "Some of these results are doubtful; see the notes after them.", "values": {"electron_mass_mₑ": 2.5, "electron_masses_by_direction_mₑ": {"at 7° from the normal to the ab plane": 2.0, "along b": 2.1, "at 7° from a": 4.2}, "electron_density_of_states_mass_mₑ": 3.3, "effective_density_of_conduction_states_at_300_K_per_cm3": 1.5e+20, "distance_to_the_next_conduction_band_of_its_spin_eV": 0.01, "hole_mass_mₑ": 1.6, "hole_masses_by_direction_mₑ": {"at 8° from the normal to the ab plane": 0.88, "along b": 1.7, "at 8° from a": 5.2}, "hole_density_of_states_mass_mₑ": 2.0, "effective_density_of_valence_states_at_300_K_per_cm3": 7.1e+19, "distance_to_the_next_valence_band_of_its_spin_eV": 0.05}, "structure": {"cell": {"a": 11.593, "b": 5.265, "c": 10.536, "beta": 116.92}, "sites": [["Cu", "4c", 0.2487, 0, 0.1266], ["Cu", "4c", 0.2489, 0.501, 0.3763], ["Ni", "4c", 0.016, 0.001, 0.7584], ["Ge", "2a", 0, 0.5166, 0], ["Ge", "2b", 0, 0.4857, 0.5], ["S", "4c", 0.1217, 0.2399, 0.432], ["S", "4c", 0.1223, 0.7582, 0.1914], ["S", "4c", 0.125, 0.7411, 0.6817], ["S", "4c", 0.1264, 0.2641, 0.9435]], "relaxed_in": "r²SCAN", "starting_structure": "a calculated one from the Alexandria database"}, "ground_state": {"method": "r²SCAN", "program": "dft", "energy_above_hull_meV_per_atom": 10, "magnetic_order": "antiferromagnetic"}, "notes_on_the_results": {"notes": ["The gap of these bands, 0.21 eV, is well under HSE06's, 1.19, but HSE06 can overstate the gaps of such compounds, so either may be the nearer.", "The real crystal may be a metal, without these band edges.", "The magnetic cell is twice as large as the crystal's primitive cell. That folds the bands, so the next band can be the same one, brought from another wavevector.", "The remaining notes are on the crystal's structure and ground state.", "The crystal's relaxation began in space group I-42m with 8 atoms in the primitive cell, and didn't keep that symmetry.", "Calculated moments can open a gap as narrow as this crystal's in one that is really a metal, as r²SCAN's do in TaSe₂, though a real gap may also be wider."]}, "run_times": {"this_property": ["r²SCAN single point with band energies, 9 runs (32 atoms, 256 k-points, spin-polarised): from 2.2 min (bands at 7 k-points) to 7.4 min (bands at 244 k-points) on 16 vCPUs (AMD EPYC), summing to 45 min.", "BoltzTraP2, band interpolation and Boltzmann transport (32 atoms, 18 bands, 500 irreducible k-points): 21 s on 4 vCPUs (AMD EPYC).", "Together these used 12 vCPU-hours."]}}